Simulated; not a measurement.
{"formula": "Ba2CaAsO6", "space_group": "Fm-3m", "property": "magnetic ground state among collinear orders", "method": {"name": "r²SCAN", "program": "dft", "known_error": "On oxides and halides that come out as metals without a U in our tests, it told rightly whether a magnet has a net moment or is an antiferromagnet in 25 of 44, and gave moments to 32 of 38 that have no magnetic order. Its competing phases and elements may have used any of our builds. Put on one zero, their energies agreed within 0.13 meV per atom in nine of ten, but about one magnetic run in fifty ended in another state."}, "notes": ["The moments are spins alone, and a site's is that within a sphere whose radius is about 0.4 of its atom's shortest bond.", "r²SCAN can give a metal moments that are too large, or that the real one lacks, and can choose the wrong order."], "caution": "Some of these results are doubtful; see the notes after them.", "structure": {"cell": {"a": 8.249}, "sites": [["Ba", "8c", 0.25, 0.25, 0.25], ["Ca", "4a", 0, 0, 0], ["As", "4b", 0.5, 0.5, 0.5], ["O", "24e", 0.277, 0, 0]], "relaxed_in": "r²SCAN", "starting_structure": "a calculated one from the Alexandria database"}, "values": {"magnetic_order": "ferromagnetic", "kind_of_order_is_decided_in_this_method": true, "net_moment_μB_per_formula_unit": 1.0, "magnetisation_T": 0.083, "site_moments_μB": {"O": 0.16}, "spin_polarisation_at_fermi_level_percent": -100, "whole_band_gap_of_the_insulating_spin_eV": 4.98, "list_of_orders": [{"order": "parallel spins", "energy_meV_per_magnetic_atom": 0}, {"order": "no moments", "energy_meV_per_magnetic_atom": 9.4}]}, "ground_state": {"method": "r²SCAN", "program": "dft", "energy_above_hull_meV_per_atom": 111}, "notes_on_the_results": {"notes": ["By their coarse meshes of k-points, the list's energies can be several meV off.", "The polarisation is averaged over about 0.1 eV, and is negative since it favours the minority spin.", "This is the lowest state found from eight collinear starts. The list's distances and energies, per O, are from rougher runs with fewer k-points, on the structure relaxed from parallel spins. With the full k-points, and relaxed only where that promised a gain, the best other state lies 9.1 meV per O higher.", "It is a half-metal, with its gap in the majority spin. The crystal's carriers and moments are those of holes in its anions' p bands. A functional without exact exchange spreads such holes too far, and so can a hybrid on the same symmetric structure. A real crystal would probably trap them, on single anions or in bonds between two, and not be a magnetic metal."]}}